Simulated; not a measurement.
{"formula": "SrMgRh", "space_group": "P-62m", "property": "plasma frequency and Fermi velocity", "method": {"name": "r²SCAN", "program": "The DFT code and BoltzTraP2 26.3.1", "known_error": "In our tests on 28 metals, its plasma frequencies missed the measured ones by 13% in the median and were mostly too high, most of all in the magnets Fe and FeSn, at 1.7 and 2.6 times the measured."}, "notes": ["BoltzTraP2 interpolated the bands from 555 irreducible k-points. The sums over the Fermi surface are at 300 K, without spin–orbit coupling. The plasma frequency is Drude's, unscreened. All electrons are taken to have one mean free path λ, which isn't calculated. Correlations that make electrons heavier are left out."], "caution": "The crystal's structure or ground state is in some doubt; see the notes after the results.", "values": {"plasma_frequency_eV": 2.59, "rms_fermi_velocity_1e5_m_per_s": 3.39, "resistivity_times_mean_free_path_1e-16_ohm_m2": 26.5, "lowest_plasma_frequency_eV": 2.51, "highest_plasma_frequency_eV": 2.73, "resistivity_times_mean_free_path_along_best_axis_1e-16_ohm_m2": 25.8, "resistivity_times_mean_free_path_along_worst_axis_1e-16_ohm_m2": 26.9}, "structure": {"cell": {"a": 7.333, "c": 4.473}, "sites": [["Sr", "3f", 0.418, 0, 0], ["Mg", "3g", 0.7603, 0, 0.5], ["Rh", "1a", 0, 0, 0], ["Rh", "2d", "1/3", "2/3", 0.5]], "relaxed_in": "r²SCAN", "starting_structure": "a calculated one from the Alexandria database"}, "ground_state": {"method": "r²SCAN", "program": "dft", "energy_above_hull_meV_per_atom": 60, "magnetic_order": "none"}, "notes_on_the_results": {"notes": ["The plasma frequency is 2.51 eV in the ab plane and 2.73 along c, with a root mean square of 2.59. On their own k-mesh, these sums have 0.52 states per eV and atom at the Fermi level.", "The resistivity times λ is 26.9 × 10⁻¹⁶ Ω m² in the ab plane and 25.8 along c, with a harmonic mean of 26.5.", "The remaining notes are on the crystal's structure and ground state.", "Another structure of this formula, one from Alexandria in space group P4/nmm, lies 31 meV per atom below the crystal."]}, "run_times": {"this_property": ["r²SCAN single point with band energies, 2 runs (9 atoms, 243 k-points): 29 s (bands at 48 k-points) and 41 s (bands at 96 k-points) on 4 vCPUs (Intel Xeon).", "r²SCAN single point with band energies, 5 runs (9 atoms, 243 k-points): from 15 s (bands at 231 k-points) to 26 s (bands at 555 k-points) on 16 vCPUs (Intel Xeon), summing to 1.8 min.", "BoltzTraP2, band interpolation and Boltzmann transport, 4 runs (9 atoms, 4 bands): from 3 s (96 irreducible k-points) to 6 s (555 irreducible k-points) on 4 vCPUs (AMD EPYC), summing to 16 s.", "Together these used 34 vCPU-minutes."]}}